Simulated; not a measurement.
{"formula": "MgS", "space_group": "F-43m", "property": "the gap in a hybrid made for molecules, with unscreened exchange at long range", "method": {"name": "a long-range corrected hybrid, starting from the crystal as relaxed in r²SCAN", "program": "dft", "settings": {"hybrid": "CAM-B3LYP"}, "run_in": "CAM-B3LYP", "as_run": ["The DFT code calculated the crystal as relaxed in r²SCAN, with no atom moved, in CAM-B3LYP, which has 19% exact exchange at short range and 65% at long range, with parameters fitted to molecules."], "in_general": "CAM-B3LYP (Yanai et al., 2004) and LC-ωPBE (Vydrov and Scuseria, 2006) lack a crystal's screening. Spin–orbit coupling and zero-point motion are left out. Allowing for those, in our tests CAM-B3LYP's gaps were 1 to 3 eV too wide in semiconductors and main-group oxides, and LC-ωPBE's 4 to 5, reaching 5 and 7 with partly filled d shells. CAM-B3LYP was within about 1 eV in alkali halides and alkaline-earth fluorides. The DFT code gives the levels and the moments. Our own scripts find the band edges, taking levels between the k-mesh's points from a like hybrid of shorter range."}, "notes": ["The DFT code calculated the crystal as relaxed in r²SCAN, with no atom moved, in CAM-B3LYP, which has 19% exact exchange at short range and 65% at long range, with parameters fitted to molecules."], "values": {"band_gap_by_CAM-B3LYP_in_eV": 7.42}, "structure": {"cell": {"a": 5.663}, "sites": [["Mg", "4a", 0, 0, 0], ["S", "4c", 0.25, 0.25, 0.25]], "relaxed_in": "r²SCAN", "starting_structure": "a calculated one from the Open Quantum Materials Database"}, "notes_on_the_results": {"notes": ["Band gap (CAM-B3LYP): 7.42 eV, direct, at Γ. r²SCAN's own gap is 4.14 eV, and direct."]}, "run_times": {"this_calculation": ["CAM-B3LYP single point (2 atoms, 5×5×5 k-mesh): 2 s on 16 vCPUs (AMD EPYC).", "The DFT code, double-range-separated hybrid single point with band energies (2 atoms, 5×5×5 k-mesh, bands at 3 k-points): 14 s on 16 vCPUs (AMD EPYC).", "Together these used 4.3 vCPU-minutes."]}}